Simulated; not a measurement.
{"formula": "In2BP3O12", "space_group": "P6_3/m", "property": "an insulator's gap by GW with its levels iterated, and r²SCAN's screening held", "method": {"name": "evGW₀, starting from the crystal as relaxed in r²SCAN", "program": "VASP 6.6.1; our DFT code", "as_run": ["evGW₀, by VASP on top of our DFT code's G₀W₀, on the structure that r²SCAN relaxed in our DFT code, without spin–orbit coupling or phonons. The levels in G are iterated, while the orbitals and the screening stay r²SCAN's."], "by_quantity": ["band gap, least direct gap: evGW₀"], "in_general": "The quasiparticle levels are put back into the Green's function until they reproduce themselves, while the orbitals and the screening stay r²SCAN's. That suits s and p semiconductors, and fails where r²SCAN's bands are poor. Spin–orbit coupling and phonons are left out. On nine simple solids it missed measured gaps, with phonons' effect removed, by 0.1 eV on average and 0.4 at worst. Our DFT code calculates the first step and VASP the further cycles. Our own scripts extrapolate the first step in plane waves and k-points, add the cycles' change, and interpolate onto denser bands."}, "notes": ["evGW₀, by VASP on top of our DFT code's G₀W₀, on the structure that r²SCAN relaxed in our DFT code, without spin–orbit coupling or phonons. The levels in G are iterated, while the orbitals and the screening stay r²SCAN's."], "structure": {"cell": {"a": 8.205, "c": 7.8}, "sites": [["In", "4f", "1/3", "2/3", 0.0447], ["B", "2a", 0, 0, 0.25], ["P", "6h", 0.3501, 0.0417, 0.25], ["O", "6h", 0.0612, 0.1878, 0.25], ["O", "6h", 0.1244, 0.5131, 0.25], ["O", "12i", 0.1542, 0.735, 0.5866]], "relaxed_in": "r²SCAN", "starting_structure": "a measured one from the Crystallography Open Database"}, "values": {"band_gap_by_evGW₀_in_eV": 7.86, "least_direct_gap_by_evGW₀_in_eV": 7.86}, "notes_on_the_results": {"notes": ["Band gap by evGW₀: 7.86 eV, direct, at Γ. Other k-points, in another valley or along a flat band, lie so near an edge in energy that whether the gap is direct is too close to tell. Taken at face value, the valence band is 0.03 eV lower at K than at Γ.", "Between the two edge states r²SCAN gives a gap of 4.86 eV, one step of GW from it gives 7.51 and evGW₀ gives 7.86.", "One step keeps only the share Z of the correction, 0.80 at the top and 0.86 at the bottom, and iterating the levels restores part of the rest.", "Convergence: the first step is our DFT code's, extrapolated in its k-mesh and basis, with a remainder that is fitted to higher cutoffs in small cells. What the cycles add to it is VASP's, on 8 k-points with the screening cut off at 100 eV. The numerical error is about ±0.10 eV, its largest part from the first step's extrapolations.", "Spin–orbit coupling changes r²SCAN's gap by under 0.02 eV, which isn't included."], "on_the_method": {"caveats": ["The numerical error is about ±0.10 eV, its largest part from the first step's extrapolations."], "uncertainty_of_the_calculation": {"band gap": "0.1 eV"}}}, "run_times": {"this_calculation": ["Our DFT code, G₀W₀@r²SCAN quasiparticle energies with their ground state, 2 runs (36 atoms): 37 s (2×2×2 k-mesh, 1,149 bands, 100 eV screening cutoff) and 37 s (1 k-point, 2,321 bands, 165 eV screening cutoff) on 16 vCPUs (AMD EPYC).", "Our DFT code, G₀W₀@r²SCAN quasiparticle energies with their ground state, 2 runs (36 atoms): 39 s (1 k-point, 4,462 bands, 260 eV screening cutoff) and 42 s (3×3×3 k-mesh, 1,149 bands, 100 eV screening cutoff) on 60 vCPUs (AMD EPYC).", "Our DFT code, G₀W₀@r²SCAN quasiparticle energies with their ground state, 2 runs (36 atoms, 1 k-point): 12 s (1,149 bands, 100 eV screening cutoff) and 25 s (1,243 bands, 105 eV screening cutoff) on 4 vCPUs (AMD EPYC).", "Our DFT code, r²SCAN single point with band energies (36 atoms, 3×3×3 k-mesh, bands at 5 k-points): 8 s on 4 vCPUs (AMD EPYC).", "Our DFT code, r²SCAN+SOC single point with band energies (36 atoms, 3×3×3 k-mesh, with a search for the band edges over many further k-points): 37 s on 16 vCPUs (AMD EPYC)."]}}